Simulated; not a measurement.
{"formula": "Sr2O(CN2)", "space_group": "R-3m", "property": "point defect", "of": {"defect": "F on O's site"}, "method": {"name": "r²SCAN supercell at one k-point, searched from several starting structures in PBEsol, corrected for its size, and set against HSE06's band edges", "program": "VASP 6.6.1, with our DFT code for the band edges and the permittivity, and pydefect 0.10.1 for the correction"}, "notes": ["Charges from +1 to −1 were calculated, in a supercell of 48 atoms whose images lie 9.9 Å apart. There, at one mean-value k-point, away from Γ, VASP relaxed eleven defect structures with PBEsol, and then, with r²SCAN, the best at each charge that the defect held. A relaxation stops, often at its first step in the second functional, once it is predicted to gain under 4 meV more in the first or 8 meV in the second, and that gain is counted. One that runs out of steps may have up to 50 meV left. The size correction (after Kumagai and Oba) uses a static permittivity of 10.6 to 11.8 by axis.", "The remaining notes are on the crystal's structure and ground state.", "The gap in r²SCAN is typically 20 to 30% too narrow, by our tests."], "caution": "Some of these results are doubtful; see the notes after them.", "structure": {"cell": {"a": 3.806, "c": 24.217}, "sites": [["Sr", "6c", 0, 0, 0.2268], ["C", "3a", 0, 0, 0], ["O", "3b", 0, 0, 0.5], ["N", "6c", 0, 0, 0.0507]], "relaxed_in": "r²SCAN", "starting_structure": "a calculated one, made by putting other elements into a structure from the Materials Project or the Crystallography Open Database and relaxing it with the learned potential PET-OMat"}, "values": {"host_band_gap_eV": 4.91, "stable_charges": [1, 0], "further_charges_may_be_stable": true, "transition_levels": [{"charges": "+1/0", "above_valence_band_eV": null, "below_conduction_band_eV": null}], "formation_energy_with_fermi_level_at_valence_band_top_eV": {"+1": -2.87, "0": null, "-1": 6.54}, "formation_energy_with_fermi_level_in_mid_gap_eV": -0.41, "growth_for_these_energies": {"favours_the_defect": "most", "chemical_potentials_from_elements_at_0_K_eV": {"F": -6.3, "O": -5.83}, "in_equilibrium_with": ["the phases into which the crystal would decompose, in its place", "solid SrO from the Materials Project", "solid SrCN₂ from the Materials Project", "solid Sr₂C₃ from our own calculations", "solid SrF₂ from the Materials Project", "solid Sr₂N from the Materials Project"]}, "unpaired_electrons": {"+1": 0, "0": 1}}, "ground_state": {"method": "r²SCAN", "program": "our DFT code", "energy_above_hull_meV_per_atom": 27, "magnetic_order": "none"}, "notes_on_the_results": {"notes": ["Aligned by the mean electrostatic potential, HSE06's valence-band top lies 0.56 eV below r²SCAN's, and its conduction-band bottom 0.32 eV above r²SCAN's, whose gap is 4.03 eV with the supercell's settings. Unless it is said below, a deep level stays put while those edges move, so its depth changes by that edge's shift.", "It isn't known whether the defect can turn negative.", "At a charge of +1, it has 6 Sr at 2.76 Å, where O had 6 Sr at 2.64 Å. At a charge of 0 the defect has the localised electron. 26% of its orbital is on one Sr, with 42% in all on three more Sr and 6% on one F nearby. The first Sr's 3 bonds to N, of 2.53 to 2.57 Å, lengthen by 0.01 Å, its 2 bonds to O, of 2.61 Å, lengthen by between 0.12 and 0.19 Å, and its bond to F, of 2.76 Å, lengthens by 0.62 Å.", "At a charge of −1 it or the atoms near it can rearrange, but the best such structure that was found misses being stable by 0.21 eV where it comes nearest: it has 4 Sr at 2.33 to 2.67 Å, where O had 6 Sr at 2.64 Å (of which 2 Sr are now 3.47 to 3.68 Å away), and lies 0.9 Å off the site.", "These energies put the crystal 27 meV per atom above its competing phases of other formulas, which is within the functional's error, so it is taken as level with them, which narrows the chemical potentials' range or fixes them.", "The following capture's numbers are only for information, and aren't settled, since the energy of one of its two charges isn't. At a charge of 0 the defect can capture a hole from the valence-band top, which frees 4.29 eV. The atoms then move, by 4.4 amu^½ Å in mass-weighted distance, and give 1.46 eV to phonons, so the emission peaks at 2.83 eV. Of that relaxation, 0.45 eV is the correction for the cell's size, mostly for the ions' polarisation beyond it. The motion and its forces are only those within the cell. By the forces that set off that motion, the phonons' mean energy is 39 meV, and so the Huang–Rhys factor is 37. That makes the band 0.56 eV wide at half its height in the cold, and 0.70 eV at 300 K. The two states' parabolas cross 1.4 eV up, which is the classical barrier to capture without light. Any error in HSE06's gap passes into these energies.", "At a charge of −1 the extra electrons spread widely from each of the search's usual starting structures that settled in PBEsol, whose conduction band lies too low. So four distorted starting structures were relaxed again at a k-point where that band lies 0.13 eV higher. The lowest structure that kept those electrons localised was relaxed in r²SCAN at the usual k-point, and kept them there too.", "At a charge of 0 the electron is loosely trapped. In our tests such ones came out up to 1.1 eV deeper than in HSE06, so that charge's energy and levels aren't settled.", "These numbers aren't settled, and are only for information. With the Fermi level at the valence-band top, the formation energy came out at 1.42 eV at a charge of 0. A localised carrier's energy is from an orbital of the distorted cell without it, and moves with its band edge from r²SCAN to HSE06. Counted from the valence-band top, the runs put the level (+1/0) at 4.29 eV.", "F₂, N₂ and O₂ are taken as no richer than at 1000 K and 1 bar, and all else is at 0 K. With the Fermi level less than 2.87 eV above the valence-band top its energy is below zero, so it would form until it had pushed the Fermi level back.", "Only the nearest neighbours are listed, so longer bonds may be left out. HSE06 often makes so wide a gap too narrow, by a few tenths of an eV or, in the widest, by over 2 eV, so levels may lie further from one edge or both than is given, and one just inside the true gap may be missed. The edges' error also passes into the formation energies of charged states, and of those with a shallow or localised carrier."], "on_the_method": {"known_error": "Twenty donors' levels were 0.15 eV from measured ones on average, but the seven deeper than 0.1 eV were 0.4 off and the worst 1.4; formation energies were 0.5 eV off for Schottky and Frenkel pairs, nearly all in halides, and a like calculation of neutral oxygen vacancies was 0.8 eV off."}}, "run_times": {"this_property": ["Our DFT code, r²SCAN single point (6 atoms, 100 k-points): 4 s on 4 vCPUs (AMD EPYC).", "Our DFT code, HSE06 single point with band energies (6 atoms, 50 k-points, bands at 2 k-points): 16 s on 16 vCPUs (AMD EPYC).", "Our DFT code, r²SCAN single point with band energies (6 atoms, 256 k-points, bands at 4 k-points): 6 s on 4 vCPUs (AMD EPYC).", "Our DFT code, r²SCAN DFPT Γ-point phonons, permittivity and Born charges with their ground state (6 atoms, 100 k-points, further k-points of its own for the field's response): 22 s on 4 vCPUs (AMD EPYC).", "pydefect, finite-size charge corrections, 15 runs: 2 to 3 s each on 4 vCPUs, summing to 36 s.", "Its runs, timed or not, include those on the perfect crystal, and any on an element, but not those behind its hull of competing phases."]}}